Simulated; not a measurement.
{"material": "amorphous Al₄₁B₃₂Si₂₀Zn₇ oxide", "nominal_atomic_percent": {"Al": 15.98, "B": 12.48, "O": 61.01, "Si": 7.8, "Zn": 2.73}, "how_its_cells_were_made": "The learned potential PET-MAD-S 1.6 cooled 6 melts of about 100 atoms (starting temperature 3700 to 4300 K) at 100 to 120 K/ps, with its pressure corrected to DFT's, to 45% of their starting temperature, and then to 300 K in a few ps. VASP, in r²SCAN+rVV10 without spin, then relaxed each glass's atoms and volume at 0 K. Springs kept the hot anions from pairing. So fast a quench leaves more disorder than a real glass has, and the composition may really crystallise or unmix.", "caution": "Some of these results are doubtful; see the notes after them.", "cell": "Number 5 of 6. One cell's values scatter about the glass's.", "atoms_in_the_cell": {"Al": 16, "B": 12, "O": 59, "Si": 7, "Zn": 3}, "structure": {"method": "A learned potential's quench, last relaxed in r²SCAN+rVV10 by our DFT code.", "cubic_cell_side_angstrom": 10.759, "positions_angstrom": {"Al": [[4.16, 4.95, 4.92], [7.66, 4.27, 1.43], [10.06, 0.33, 5.92], [0.93, 8.1, 5.84], [8.22, 8.5, 1.95], [5.93, 8.87, 8.86], [3.32, 2.3, 4.51], [9.45, 3.14, 6.31], [3.66, 3.96, 10.62], [7.2, 10.51, 4.24], [1.72, 9.41, 1.55], [0.65, 1.51, 3.18], [9.13, 8.73, 5.13], [0.12, 6.84, 3.1], [6.6, 1.08, 1.65], [9.9, 5.31, 9.64]], "B": [[3.97, 5.57, 2.1], [5.99, 10.37, 6.35], [6.32, 3.0, 10.37], [2.35, 7.84, 7.91], [5.45, 10.63, 0.05], [1.14, 3.65, 9.66], [9.3, 6.32, 0.83], [0.13, 1.7, 8.34], [3.91, 2.14, 7.0], [5.81, 6.22, 7.04], [6.78, 8.15, 6.19], [4.14, 6.63, 9.37]], "O": [[0.82, 0.63, 8.78], [6.55, 5.43, 0.81], [1.54, 9.58, 10.64], [1.75, 2.85, 3.8], [4.89, 9.75, 10.03], [10.06, 1.63, 7.21], [5.03, 2.96, 10.23], [0.01, 4.03, 5.68], [3.55, 7.48, 8.48], [8.94, 2.21, 4.95], [4.93, 2.63, 7.51], [9.49, 6.98, 10.37], [8.92, 5.03, 8.3], [0.78, 4.95, 9.88], [3.86, 5.9, 3.46], [2.26, 3.08, 10.09], [10.25, 9.15, 9.05], [3.0, 1.71, 6.2], [5.22, 5.85, 5.92], [7.73, 3.46, 6.79], [9.11, 9.28, 0.7], [1.24, 0.07, 2.43], [9.32, 6.91, 2.06], [5.89, 10.42, 2.94], [0.53, 0.79, 4.79], [3.75, 5.44, 9.72], [6.27, 5.36, 7.99], [7.27, 3.38, 9.45], [4.78, 3.3, 4.62], [5.84, 10.21, 7.65], [6.91, 2.73, 0.9], [1.98, 9.17, 8.1], [8.25, 9.11, 3.53], [0.78, 5.3, 3.46], [5.38, 7.21, 9.85], [1.28, 7.84, 2.26], [3.45, 9.33, 2.23], [6.71, 7.96, 1.31], [4.34, 6.71, 1.39], [0.17, 2.94, 8.9], [10.44, 7.55, 4.62], [2.56, 4.57, 5.43], [6.01, 7.61, 7.25], [1.59, 7.08, 7.1], [7.67, 1.23, 3.05], [6.21, 9.22, 5.49], [10.56, 9.4, 6.21], [4.7, 0.67, 1.12], [8.01, 3.89, 3.07], [2.34, 8.61, 4.91], [7.97, 7.67, 5.94], [3.71, 4.38, 1.59], [3.59, 0.78, 3.66], [7.65, 8.63, 9.24], [10.04, 2.29, 2.52], [9.17, 4.96, 0.6], [6.11, 0.71, 5.53], [8.51, 10.45, 5.47], [6.77, 0.17, 0.18]], "Si": [[8.71, 2.47, 3.39], [5.8, 6.84, 0.67], [0.98, 9.82, 9.18], [9.03, 8.68, 9.98], [7.48, 4.33, 8.16], [1.19, 4.27, 4.62], [4.34, 10.63, 2.53]], "Zn": [[1.94, 10.33, 4.35], [6.2, 2.6, 5.9], [3.04, 7.68, 3.36]]}}, "density": {"method": "The volume that VASP's r²SCAN+rVV10 gave after the learned potential's quench.", "known_error": "It was 4% from the measured density (root mean square) in 45 oxide glasses and dense films.", "g_per_cm3": 2.53}, "thermal_conductivity": {"method": "Calculated by the harmonic theory of Allen and Feldman, in r²SCAN+rVV10 without spin, by our plane-wave PAW DFT code. That relaxed the cell's atoms again at its volume, to 0.003 eV/Å, and found its force constants by perturbation theory, at 500 eV and Γ. They were interpolated to 4×4×4 wavevectors, with the long-ranged forces of the Born charges. A mode's diffusivity sums its couplings to the others by the heat flux, and we gave that sum's delta function a Gaussian's standard deviation of 1.6 meV, which is four spacings of the lower half of the modes. The modes have Bose–Einstein statistics, and the structure is frozen at every temperature. Anharmonicity, the long free paths of sound waves, any electrons' heat and a film's interfaces are left out.", "known_error": "It usually reads low, and it failed its check on films. For about 55 bulk oxide glasses at room temperature, it gave a median 0.8 of the measured value, and 0.65 to 1.1 for eight in ten. About a quarter of those were measured as diffusivities, which we multiplied by our own heat capacities. For 19 oxide and nitride films the median was 0.8 too, but that range was 0.5 to 1.6, and it predicted the changes between one laboratory's films no better than assuming none. In–Zn and In–Ga–Zn oxides read 0.45 to 0.75, and no oxide of Hf or Zr could be checked. Other temperatures are nearly unchecked, and the cold values can be much lower still, as Si₃N₄'s was at 100 K.", "cautions": ["Some of these results are doubtful; see the notes after them."], "at_300_k_w_per_m_k": 0.804, "along_x_y_and_z_at_300_k_w_per_m_k": [0.786, 0.829, 0.797], "by_temperature_w_per_m_k": {"100 K": 0.404, "150 K": 0.556, "200 K": 0.665, "250 K": 0.745, "300 K": 0.804, "400 K": 0.884, "500 K": 0.932, "600 K": 0.964}, "notes_on_the_results": {"cautions": ["In this cell, some interpolated modes away from Γ are imaginary, and are left out.", "In this cell, halving or doubling the Gaussian changes the value at 100 K by 12%."]}}, "dielectric_response": {"method": "Perturbation theory in r²SCAN+rVV10 by our DFT code, on a shifted 2×2×2 mesh, with the ions' part from the harmonic modes at Γ. One soft mode can dominate that part in a cell.", "known_error": "These weren't themselves checked against measurements. In 356 oxide cells both constants were a median 2% above those of a method in VASP, whose static constant erred by about 25% against measured oxides. That one was 1.6 to 1.8 times too high for five of nine films with much La or Zr, and only 0.4 to 0.6 of the four highest measured constants, those of Nb₂O₅, SrTa₂O₆, LaLuO₃ and a bismuth borate.", "electronic_dielectric_constant": 2.39, "static_dielectric_constant": 5.97, "mean_born_charges_e": {"Al": 2.7, "B": 2.08, "O": -1.63, "Si": 3.15, "Zn": 1.95}}, "notes_on_the_results": {"caution": ["In this cell, as last relaxed in r²SCAN+rVV10 by our DFT code, boron has only two neighbours within 2 Å at 1 of 12 sites. The learned potential's fast quench often leaves such atoms, which a real glass needn't have. In r²SCAN+rVV10, cells with them typically have a harmonic mode at 1,800 to 2,100 cm⁻¹, which cells without them lack."]}, "run_times": ["r²SCAN+rVV10 relaxation, perturbation theory with a field and Allen–Feldman sums in our DFT code (97 atoms): 331 s on 16 vCPUs (AMD EPYC)."]}